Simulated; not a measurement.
{"formula": "Sr3LaTe4", "space_group": "Cmmm", "property": "Bader charges", "method": {"name": "r²SCAN+rVV10, with Bader's analysis of the density", "program": "our DFT code", "known_error": "In our tests on over 100 crystals, our DFT code's and VASP's mean charges of an element differed by 0.01 e in the median, and by about 0.3 e at most, in perchlorates, where our DFT code's match a calculation with all the electrons."}, "notes": ["A Bader charge is not an oxidation state: in a salt it's usually smaller, and in an alloy it also counts how the atoms share the space.", "Our own script averages the atoms' charges, and gives any maximum of the density on a bond between two like atoms of a non-metal or metalloid to those atoms.", "Electrons between the atoms, as in an electride, count as an atom's unless the density has a maximum there.", "The values leave out spin–orbit coupling."], "structure": {"cell": {"a": 9.352, "b": 13.191, "c": 4.646}, "sites": [["Sr", "2a", 0, 0, 0], ["Sr", "4f", 0.25, 0.25, 0.5], ["La", "2b", 0.5, 0, 0], ["Te", "4h", 0.2537, 0, 0.5], ["Te", "4i", 0, 0.2524, 0]], "relaxed_in": "r²SCAN+rVV10", "starting_structure": "a calculated one from the Alexandria database"}, "values": {"mean_charges_e": {"Sr": 1.44, "La": 1.62, "Te": -1.49}, "mean_basin_volumes_Å3": {"Sr": 20.4, "La": 25.1, "Te": 50.0}}, "ground_state": {"method": "r²SCAN+rVV10", "program": "our DFT code", "energy_above_hull_meV_per_atom": 33, "magnetic_order": "none"}, "run_times": {"this_property": ["Our DFT code, r²SCAN+rVV10 single point with Bader charges (8 atoms, 324 k-points): 10 s on 16 vCPUs (AMD EPYC)."]}}